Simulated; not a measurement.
{"property": "binding energies and charge levels of a defect pair", "host": "germanium", "formula": "Ge", "space_group": "Fd-3m", "defect": "P on a site of Ge next to an interstitial H", "symbol": "P_Ge–H_i", "method": "The defects' values and the gaps are calculated by DFT, and not measured. The main ones are the hybrid HSE06's, with r²SCAN's beside them where those were obtained. The program is the DFT code, a plane-wave PAW code, at 420 eV, with one mean-value k-point in each supercell. In every functional the cell is held at r²SCAN's lattice, and the host's sites and the distances between them are r²SCAN's. At each charge r²SCAN relaxed many starts in the small cell (sites, bonds made or broken, spins and random moves), and the best of those in the main cell. HSE06 then relaxed the best few at the charges that might be stable, with further starts where a carrier might settle on one atom. In the main cell the lowest states' energies add r²SCAN's change from that k-point to a 2×2×2 mesh. Charged cells have Kumagai and Oba's correction (Phys. Rev. B 89, 195205), by our own code, with the static permittivity. Band edges are the perfect crystal's in the same functional, a hybrid's from a coarse mesh plus r²SCAN's change to a fine one, and they aren't shifted to the measured gap. As a check of the size, r²SCAN's lowest structures were relaxed again in the large cell. There is no spin–orbit coupling, dispersion term or vibrational energy. Each run's spin is collinear and fixed. Open shells with no net spin were tried only on dangling bonds in a covalent crystal, or where some moments had turned over by themselves. Holes on separate anions were mostly tried only with parallel spins, so their net spin is undecided.", "known_error": "Against 60 measured levels of pairs, most of them in Si and none a deep one in an oxide, this method's HSE06 missed by 0.09 eV on average and by at most 0.42, so close levels or spins may be in the wrong order, and 14 of the 60 came out metastable or at or beyond a band's edge. Against 18 measured binding energies HSE06 missed by 0.21 eV on average and by at most 0.74, nearly always binding too strongly. Other functionals' values weren't checked against measurements. Levels in wide-gap oxides and nitrides are probably less sure, since they move with the share of exact exchange. The large cell moved about 95% of r²SCAN's levels and bindings by 0.09 eV or less, though it tends to move a layered host's further. Searching 61 defects again, with three times the random moves, found a lower state in HSE06 for 5 of them, by 0.2 to 0.5 eV, and at 7 of 183 stable charges.", "definitions": "The two parts are nearest neighbours of their kinds of site, and an interstitial lies beside its partner or on an atom beside it. A binding energy is the separate parts' energy less the pair's, so it's positive where they attract. At a fixed charge the parts share it in the cheapest way that their counted states allow, which may leave a hole (h⁺) or an electron (e⁻) to the crystal. At a given Fermi level each has its own stable charge, and electrons come and go at that level. A neutral defect is the lowest of its neutral state and its charged ones with their carriers given to the crystal, at the band's edge or self-trapped. Each charge has the lowest sites, shape and spin that were found for it, so a level may join states on unlike sites. Levels are thermodynamic. Stable charges, structures and unlabelled values are HSE06's. A level at or just beyond an edge is of a localised state, and may lie inside the real gap, above all where HSE06's is too narrow. Another functional's values are for the same charges, from its own valence band, and may lie outside its own gap. They're left out where no such state was obtained in it, or its lowest isn't counted. A state isn't counted if a carrier has over 30% of its weight spread on the far half of the atoms, so shallow, hydrogen-like levels are missing, and such a donor or acceptor shows as charged across the gap. Nor is one in which the host breaks down at an extreme charge, by joining its anions with more holes than the parts bring or by further atoms leaving their sites, though most that have a milder charge's shape do count, as do most pairs with v_O at +2. Such states weren't searched in full. A state's energy is its cell's less the perfect cell's, with its electrons exchanged at the valence band's top and no reservoir for its atoms. Its nearest atoms are in Å from its middle. An atom's moment is the spin in its share of the cell, which can be a neighbour's dangling bond's. A small v is a vacancy.", "notes_with_values_in_HSE06_unless_they_name_another_method": [], "band_gap_eV": {"HSE06": 0.75, "r2SCAN": 0.35}, "binding_energies": {"at_fixed_charge": [{"reaction": "P_Ge(+1) + H_i(-1) → P_Ge–H_i(0)", "binding_eV": {"HSE06": 0.82, "r2SCAN": 0.8, "r2SCAN_in_the_large_cell": 0.8}}], "by_fermi_level_in_HSE06": [{"fermi_level": "the valence band's top", "reaction": "P_Ge(+1) + H_i(+1) + 2 e⁻ → P_Ge–H_i(0)", "binding_eV": {"HSE06": -0.07}}, {"fermi_level": "mid-gap", "reaction": "P_Ge(+1) + H_i(+1) + 2 e⁻ → P_Ge–H_i(0)", "binding_eV": {"HSE06": 0.68}}, {"fermi_level": "the conduction band's bottom", "reaction": "P_Ge(+1) + H_i(-1) → P_Ge–H_i(0)", "binding_eV": {"HSE06": 0.82}}], "between_neutral_defects_in_HSE06": {"binding_eV": {"HSE06": 1.34}, "with_their_carriers_in_the_crystal": ["P_Ge(+1)"]}}, "stable_charges_in_HSE06": [0], "charge_transition_levels": [], "levels_at_or_just_beyond_an_edge_in_HSE06": [{"transition": "(+2/0)", "above_valence_band_eV": {"HSE06": -0.09, "r2SCAN": -0.24, "r2SCAN_in_the_large_cell": -0.23}, "below_conduction_band_in_HSE06_eV": 0.84}], "parts_alone": {"P_Ge": {"stable_charges_in_HSE06": [1], "charge_transition_levels": []}, "H_i": {"stable_charges_in_HSE06": [1, -1], "charge_transition_levels": [{"transition": "(+1/-1)", "above_valence_band_eV": {"HSE06": 0.45, "r2SCAN": 0.28, "r2SCAN_in_the_large_cell": 0.29}, "below_conduction_band_in_HSE06_eV": 0.3}], "levels_of_metastable_charges_between": [{"transition": "(+1/0)", "above_valence_band_eV": {"HSE06": 0.67}, "below_conduction_band_in_HSE06_eV": 0.08}, {"transition": "(0/-1)", "above_valence_band_eV": {"HSE06": 0.23}, "below_conduction_band_in_HSE06_eV": 0.52}]}}, "states": [{"method": "HSE06, with r²SCAN's change to the finer mesh in its energy", "charge": 2, "stable_for_fermi_levels_eV": null, "net_spin_μB": 0, "structure": "One P lies on a 4-fold site of Ge, with 4 Ge at 2.39 to 2.44 Å and 1 H at 2.99 Å. One H lies between the sites, with 2 Ge at 1.65 to 1.70 Å. Those two atoms are 2.99 Å apart. Of the host's other atoms, these have drawn apart: Ge–Ge from 2.46 to 3.31 Å.", "energy_eV": {"HSE06": 3525.276}, "of_which_Kumagai_Oba_correction_eV": 0.263}, {"method": "HSE06, with r²SCAN's change to the finer mesh in its energy", "charge": 1, "stable_for_fermi_levels_eV": null, "net_spin_μB": 1, "structure": "One P lies 0.49 Å from a 4-fold site of Ge, with 1 H at 1.53 Å and 3 Ge at 2.38 to 2.39 Å. One H lies between the sites, with 1 P at 1.53 Å and 1 Ge at 1.84 Å. Those two atoms are 1.53 Å apart. Its largest moments, in μB, are 0.30 on Ge, 0.23 on P and 0.15 on H.", "energy_eV": {"HSE06": 3525.334}, "of_which_Kumagai_Oba_correction_eV": 0.062}, {"method": "HSE06, with r²SCAN's change to the finer mesh in its energy", "charge": 0, "stable_for_fermi_levels_eV": [0.0, 0.75], "net_spin_μB": 0, "structure": "One P lies on a 4-fold site of Ge, with 3 Ge at 2.38 Å. One H lies between the sites, with 1 Ge at 1.60 Å. Those two atoms are 4.73 Å apart.", "energy_eV": {"HSE06": 3525.102}, "of_which_Kumagai_Oba_correction_eV": 0, "nearest_atoms": ["P 1.36 1.36 1.37", "H -1.36 -1.36 -1.37", "Ge -0.44 -0.44 -0.44", "Ge 0.08 2.78 2.78", "Ge 2.78 0.08 2.78", "Ge 2.78 2.78 0.08", "Ge 0.00 -2.90 -2.89", "Ge -2.90 0.00 -2.89", "Ge -2.89 -2.89 0.01", "Ge 1.47 -1.50 -1.50", "Ge -1.50 1.47 -1.50", "Ge -1.50 -1.50 1.47", "Ge -1.44 -1.44 -4.27", "Ge -4.27 -1.44 -1.44", "Ge -1.44 -4.27 -1.44"], "next_state_found": {"method": "HSE06, with r²SCAN's change to the finer mesh in its energy", "higher_by_eV": {"HSE06": 0.04}, "net_spin_μB": 0, "structure": "One H lies between the sites, with 1 P at 1.47 Å and 9 Ge at 2.65 to 3.08 Å. One P lies 0.60 Å from a 4-fold site of Ge, with 1 H at 1.47 Å and 4 Ge at 2.39 to 2.78 Å. Those two atoms are 1.47 Å apart."}}], "search": {"charges_tried": [-2, -1, 0, 1, 2, 3, 4], "r2SCAN_relaxations_in_the_small_cell": 349, "r2SCAN_relaxations_in_the_main_cell": 25, "HSE06_relaxations": 9}, "host_crystal": {"lattice": "relaxed in r²SCAN", "primitive_cell_Å": ["0.0000 2.8377 -2.8377", "-2.8373 -2.8377 0.0000", "0.0000 2.8377 2.8377"], "atoms_Å": ["Ge -2.1280 0.7094 -2.1283", "Ge -0.7093 2.1283 2.1283"], "static_permittivity_in_r2SCAN_xx_yy_zz": [17.6, 17.6, 17.6], "supercells": {"small": {"atoms": 64, "nearest_image_Å": 11.3}, "main": {"atoms": 216, "nearest_image_Å": 17.0, "matrix": [[3, 6, 3], [3, 0, 3], [3, 0, -3]], "k_point": [0.23, -0.23, -0.25]}, "large": {"atoms": 440, "nearest_image_Å": 23.7}}}, "run_times": ["search of many r²SCAN relaxations, four at a time, in the small cell, 11 runs (64 to 65 atoms): 666 to 2,868 s each on 16 vCPUs (AMD EPYC).", "r²SCAN relaxation, in the main cell: 79 s on 32 vCPUs (AMD EPYC).", "r²SCAN relaxation, in the main cell, 25 runs: 6 to 21 s each on one H100.", "HSE06 band edges, in the primitive cell (2 atoms): 10 s on 32 vCPUs (AMD EPYC).", "r²SCAN band edges, in the primitive cell, 2 runs (2 atoms): 6 to 20 s each on 32 vCPUs (AMD EPYC).", "HSE06 relaxation, in the main cell, 10 runs: 16 to 46 s each on one H100.", "r²SCAN single point, in the main cell on 2×2×2 k-points: 239 s on 32 vCPUs (AMD EPYC).", "r²SCAN single point, in the main cell on 2×2×2 k-points, 12 runs: 11 to 21 s each on one H100.", "r²SCAN single point, in the main cell, 5 runs: 5 to 8 s each on one H100.", "r²SCAN relaxation, in the large cell, 3 runs: 14 to 23 s each on one H100."]}